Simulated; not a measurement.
{"formula": "LaIrIn4", "space_group": "Cmcm", "property": "surface energy and work function", "of": {"face": "(0 1 0)", "termination": "half a plane of In, with In at 1.19 Å beneath it as cut"}, "method": {"name": "r²SCAN on a slab", "program": "dft", "known_error": "In our r²SCAN tests, work functions were 0.2 eV too low on average and up to 0.7 (37 faces of 16 crystals), and five elements' mean surface energies within 21% of measurement; compounds' are untested."}, "notes": ["The surface stress is rough: in our test on one face of a metal, it went from 0.8 to 1.9 N/m with the mesh and the thickness.", "The cut leaves half of one plane on each side, and a face that ends in a whole plane can have very different values.", "The cut breaks 17.8 In–In (3.16 to 3.18 Å) and 17.8 La–In (3.32 to 3.62 Å) bonds per nm², for the two new faces together.", "The slab is bare and stoichiometric. A learned potential (PET-OMat) chose its cut and starting positions, from which r²SCAN relaxed it. A reconstruction may have been missed, and no other thickness was tried.", "The values leave out spin–orbit coupling."], "structure": {"cell": {"a": 4.538, "b": 17.007, "c": 7.426}, "sites": [["La", "4c", 0, 0.3747, 0.25], ["Ir", "4c", 0, 0.7264, 0.25], ["In", "4a", 0, 0, 0], ["In", "4c", 0, 0.5701, 0.25], ["In", "8f", 0, 0.1856, 0.0507]], "relaxed_in": "r²SCAN", "starting_structure": "a calculated one from the Alexandria database", "slab": {"atoms": 48, "thickness_A": 17.0, "surface_cell": {"a": 7.43, "b": 9.08, "gamma": 90.0}}}, "values": {"surface_energy_J_per_m2": 0.98, "work_function_eV": 4.14, "tensile_surface_stress_averaged_over_directions_N_per_m": 0.4, "outer_atoms_move_out_from_slab_middle_A": {"In": -0.24}}, "ground_state": {"method": "r²SCAN", "program": "dft", "energy_above_hull_meV_per_atom": 0, "magnetic_order": "none"}, "notes_on_the_results": {"notes": ["Another cut of this face gives 1.01 J/m², as the mean of its two sides."]}, "run_times": {"this_property": ["The learned potential PET-OMat, first guess at the structure, which DFT may not use (12 atoms): 9 s on 4 vCPUs (AMD EPYC).", "The learned potential PET-OMat, screening and relaxations of candidate slabs, 3 runs (at most 112 atoms): from 36 s (1 face) to 8.8 min (14 faces) on 16 vCPUs, summing to 10 min.", "r²SCAN relaxation in a fixed cell (48 atoms, 20 k-points, cell with vacuum, 5 steps): 7 s on one H100 GPU.", "r²SCAN relaxation in a fixed cell, 3 runs (cell with vacuum): from 53 s (24 atoms, 40 k-points, 5 steps) to 83 s (60 atoms, 15 k-points, 5 steps) on 16 vCPUs (Intel Xeon), summing to 3.5 min.", "r²SCAN single point, 5 runs: from 76 s (24 atoms, 96 k-points, cell with vacuum) to 1.9 min (60 atoms, 32 k-points, cell with vacuum) on 16 vCPUs, summing to 8.6 min.", "r²SCAN single point, 3 runs: from 2.2 min (12 atoms, 768 k-points) to 6.0 min (12 atoms, 805 k-points) on 4 vCPUs (Intel Xeon), summing to 12 min.", "Together these used 6.8 vCPU-hours and 7 s of an H100.", "These runs were for 4 cuts of its faces together."]}}